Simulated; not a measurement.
{"formula": "Ba2HfTiO6", "space_group": "P4mm", "property": "point defect", "of": {"defect": "Hf on Ti's site"}, "method": {"name": "HSE06 supercell at one k-point, with the atoms held where r²SCAN left them after a search in PBEsol, and corrected for its size", "program": "VASP 6.6.1, with our DFT code for the band gap and the permittivities, and pydefect 0.10.1 for the correction"}, "notes": ["Charges from +2 to −2 were calculated, in a supercell of 80 atoms whose images lie 11.5 Å apart. There, at one mean-value k-point, away from Γ, VASP relaxed 17 defect structures with PBEsol, and then, with r²SCAN, the best at each charge that the defect held. A relaxation stops, often at its first step in the second functional, once it is predicted to gain under 4 meV more in the first or 8 meV in the second, and that gain is counted. One that runs out of steps may have up to 50 meV left. The size correction (after Kumagai and Oba) uses a static permittivity of 24 to 56 by axis.", "An electron that might trap itself beside it wasn't sought.", "The remaining notes are on the crystal's structure and ground state.", "The gap in r²SCAN is typically 20 to 30% too narrow, by our tests."], "caution": "Some of these results are doubtful; see the notes after them.", "structure": {"cell": {"a": 5.75, "c": 4.173}, "sites": [["Ba", "2c", 0.5, 0, 0], ["Hf", "1a", 0, 0, 0.4912], ["Ti", "1b", 0.5, 0.5, 0.529], ["O", "1a", 0, 0, 0.9874], ["O", "1b", 0.5, 0.5, 0.9613], ["O", "4d", 0.257, 0.257, 0.4826]], "relaxed_in": "r²SCAN", "starting_structure": "a calculated one, made by putting other elements into a structure from the Materials Project or the Crystallography Open Database and relaxing it with the learned potential PET-OMat"}, "values": {"stable_charges": null, "transition_levels": null}, "ground_state": {"method": "r²SCAN", "program": "our DFT code", "energy_above_hull_meV_per_atom": 2, "magnetic_order": "none"}, "notes_on_the_results": {"notes": ["VASP then ran HSE06 on three of the defect's structures and on the perfect cell, with the atoms held. Those are the states that were stable in r²SCAN or might become so, with any other spin that lay lowest in PBEsol but that neither of the two could hold, and the hybrid hasn't tested any other charge. The valence-band top is the perfect cell's highest level, moved by r²SCAN's step from its k-point to the true top, and the gap of 4.1 eV is HSE06's by our DFT code. These values leave out spin–orbit coupling, which hardly changes the ground state's gap.", "Its levels in HSE06 aren't settled, since the study in r²SCAN, with self-interaction taken out, traps a hole on it, and the hybrid binds it less than that study does, and by under 0.6 eV if at all, on a structure from that study.", "Counting from the valence-band top, the study from r²SCAN's energies, in the same gap, has (+1/0) at 0.35 eV. That study's energy at a charge of +1 isn't plain r²SCAN's, whose self-interaction tends to spread a carrier. The trapped hole's energy is taken from its orbital, as calculated in the same structure without that carrier. Not all of that study's levels are settled.", "These further numbers aren't settled. By HSE06's own states, at +2, +1 and 0, the metastable (+1/0) lies 0.11 eV above the valence-band top, and (+2/0) lies 0.15 eV above the valence-band top."], "on_the_method": {"known_error": "This sort of defect wasn't checked systematically, but donors' levels deeper than 0.1 eV were 0.3 eV from measured ones on average, and anion vacancies' 0.5 eV."}}, "run_times": {"this_property": ["Our DFT code, r²SCAN single point (10 atoms, 72 k-points): 6 s on 4 vCPUs (AMD EPYC 9R45).", "Our DFT code, HSE06 single point with band energies (10 atoms, 64 k-points, bands at 1 k-point): 40 s on 16 vCPUs (AMD EPYC).", "Our DFT code, r²SCAN single point with band energies (10 atoms, 175 k-points, bands at 4 k-points): 6 s on 4 vCPUs (AMD EPYC 9R45).", "Our DFT code, r²SCAN DFPT Γ-point phonons, permittivity and Born charges with their ground state (10 atoms, 175 k-points, further k-points of its own for the field's response): 68 s on 4 vCPUs (AMD EPYC 9R45).", "pydefect, finite-size charge corrections, 22 runs: 2 to 3 s each on 4 vCPUs (AMD EPYC), summing to 52 s.", "Its runs, timed or not, include those on the perfect crystal, and the semilocal search for the defect's structures."]}}